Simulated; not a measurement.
{"formula": "KBPO4F", "space_group": "Cc", "property": "electric field gradients and quadrupole couplings", "method": {"name": "r²SCAN", "program": "our DFT code", "known_error": "In our tests on 74 crystals, 83 quadrupole couplings of various elements lay typically 10% from the measured ones, and within 25% four times in five, though small ones can be far off."}, "notes": ["The gradients are for atoms at rest. Vzz is the tensor's principal value of largest size. A coupling is the size of eQVzz/h, for the isotope's tabulated quadrupole moment Q (Stone, IAEA, INDC(NDS)-0833, 2021). A site's number counts its element's sites in the structure's order.", "The remaining notes are on the crystal's structure and ground state.", "The gap in r²SCAN is typically 20 to 30% too narrow, by our tests."], "values": {"sites": {"K": {"Vzz_1e21_V_per_m2": 0.73, "asymmetry": 0.19, "isotope": "39K", "quadrupole_coupling_size_MHz": 1.06, "highest_NQR_line_MHz": 0.535}, "B": {"Vzz_1e21_V_per_m2": 0.29, "asymmetry": 0.06, "Vzz_axis": "towards a neighbouring F", "isotope": "11B", "quadrupole_coupling_size_MHz": 0.281, "highest_NQR_line_MHz": 0.141}, "P": {"Vzz_1e21_V_per_m2": -4.82, "asymmetry": 0.1}, "O1": {"Vzz_1e21_V_per_m2": 11.9, "asymmetry": 0.37, "isotope": "17O", "quadrupole_coupling_size_MHz": 7.35, "highest_NQR_line_MHz": 2.15}, "O2": {"Vzz_1e21_V_per_m2": 11.6, "asymmetry": 0.47, "isotope": "17O", "quadrupole_coupling_size_MHz": 7.2, "highest_NQR_line_MHz": 2.08}, "O3": {"Vzz_1e21_V_per_m2": 12.4, "asymmetry": 0.32, "isotope": "17O", "quadrupole_coupling_size_MHz": 7.66, "highest_NQR_line_MHz": 2.25}, "O4": {"Vzz_1e21_V_per_m2": 7.67, "asymmetry": 0.15, "isotope": "17O", "quadrupole_coupling_size_MHz": 4.75, "highest_NQR_line_MHz": 1.42}, "F": {"Vzz_1e21_V_per_m2": 14.4, "asymmetry": 0.07}}}, "structure": {"cell": {"a": 4.303, "b": 7.906, "c": 12.104, "beta": 90.33}, "sites": [["K", "4a", 0, 0.1511, 0], ["B", "4a", 0.096, 0.1602, 0.6992], ["P", "4a", 0.089, 0.4832, 0.7798], ["O", "4a", 0.2401, 0.3203, 0.7312], ["O", "4a", 0.3383, 0.0315, 0.6915], ["O", "4a", 0.3538, 0.3824, 0.2774], ["O", "4a", 0.4724, 0.0308, 0.3946], ["F", "4a", 0.4706, 0.3261, 0.0907]], "relaxed_in": "r²SCAN", "starting_structure": "a calculated one from the Materials Cloud three-dimensional crystals database, as copied in the data set Massive Atomic Diversity"}, "ground_state": {"method": "r²SCAN", "program": "our DFT code", "energy_above_hull_meV_per_atom": 0, "magnetic_order": "none"}, "notes_on_the_results": {"notes": ["Among the atoms of B, Vzz lies along 2 different directions.", "By Löwdin's projections, B's p orbital along the axis of Vzz holds 0.53 electrons, and the two across it 0.58 each on average. These counts move charge from anions to cations, so they compare only between sites with like neighbours, and to about 0.03 electron. In our tests an imbalance of under 0.2 electron followed the gradient poorly.", "The remaining notes are on the crystal's structure and ground state.", "An estimate puts this formula's other structure higher. It rests on a stored DFT result in VASP's r²SCAN, shifted by a fit to the scale of our DFT code's r²SCAN. Only the shift depends on a structure that a learned potential relaxed."]}, "run_times": {"this_property": ["Our DFT code, r²SCAN single point with electric field gradients (16 atoms, 243 k-points): 8 s on 16 vCPUs (AMD EPYC).", "Our DFT code, r²SCAN single point (16 atoms, 243 k-points): 13 s on 16 vCPUs (AMD EPYC).", "Together these used 5.6 vCPU-minutes."]}}